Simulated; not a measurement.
{"formula": "LaB3O6", "space_group": "C2/c", "property": "surface energy and band edges", "of": {"face": "(0 1 0)", "termination": "2 B, with 2 O at 0.12 Å beneath it as cut"}, "method": {"name": "r²SCAN on a slab, with HSE06 for the band edges that are marked so", "program": "dft", "known_error": "In our tests on ten faces, ionisation energies were on average 0.4 eV off in HSE06 and 0.8 in r²SCAN, and up to 1.1 and 1.7 too low (MgO), and seven faces' affinities 0.3 and 0.4 eV off on average, and up to 0.9 and 1.2; the surface energy is untested."}, "notes": ["The cut breaks 7.7 B–O (1.33 Å) and 7.7 La–O (2.83 Å) bonds per nm², for the two new faces together.", "The slab is bare and stoichiometric. A learned potential (PET-OMat) chose its cut and starting positions, from which r²SCAN relaxed it, with its middle held. A reconstruction may have been missed.", "The remaining notes are on the crystal's structure and ground state.", "The gap in r²SCAN is typically 20 to 30% too narrow, by our tests."], "structure": {"cell": {"a": 9.943, "b": 8.177, "c": 6.515, "beta": 127.09}, "sites": [["La", "4e", 0, 0.1994, 0.25], ["B", "4e", 0, 0.7784, 0.25], ["B", "8f", 0.2264, 0.4304, 0.08], ["O", "8f", 0.1029, 0.3123, 0.9893], ["O", "8f", 0.1062, 0.1142, 0.7163], ["O", "8f", 0.2012, 0.4162, 0.4957]], "relaxed_in": "r²SCAN", "starting_structure": "a measured one from the Crystallography Open Database", "slab": {"atoms": 100, "thickness_A": 20.4, "surface_cell": {"a": 6.52, "b": 7.95, "gamma": 93.7}}}, "values": {"surface_energy_J_per_m2": 0.62, "ionisation_energy_eV": 7.37, "electron_affinity_eV": 1.94, "ionisation_energy_hse06_eV": 8.23, "electron_affinity_hse06_eV": 0.83, "gap_at_face_eV": 5.43, "tensile_surface_stress_averaged_over_directions_N_per_m": 0.4, "outer_atoms_move_out_from_slab_middle_A": {"B": -0.4}}, "ground_state": {"method": "r²SCAN", "program": "dft", "energy_above_hull_meV_per_atom": 7, "magnetic_order": "none"}, "notes_on_the_results": {"notes": ["Relaxing forms new B–O bonds of 1.36 Å in place of severed ones."]}, "run_times": {"this_property": ["The learned potential PET-OMat, first guess at the structure, which DFT may not use (20 atoms): 12 s on 4 vCPUs (Intel Xeon).", "The learned potential PET-OMat, screening and relaxations of candidate slabs, 3 runs (at most 128 atoms): from 3.1 min (1 face) to 9.8 min (13 faces) on 16 vCPUs, summing to 18 min.", "r²SCAN relaxation in a fixed cell, 6 runs (cell with vacuum): from 22 s (40 atoms, 9 k-points, 8 steps) to 53 s (120 atoms, 6 k-points, 7 steps) on 16 vCPUs (AMD EPYC), summing to 3.2 min.", "r²SCAN single point, 7 runs (cell with vacuum): from 14 s (40 atoms, 16 k-points) to 38 s (120 atoms, 9 k-points) on 16 vCPUs (AMD EPYC), summing to 2.5 min.", "r²SCAN single point, 5 runs: from 16 s (20 atoms, 72 k-points) to 29 s (60 atoms, 4 k-points, cell with vacuum) on 4 vCPUs (AMD EPYC), summing to 1.8 min.", "r²SCAN single point with band energies, 3 runs (cell with vacuum): from 26 s (60 atoms, 16 k-points, bands at 20 k-points) to 68 s (100 atoms, 12 k-points, bands at 20 k-points) on 16 vCPUs (AMD EPYC), summing to 2.6 min.", "r²SCAN single point with band energies, 2 runs (20 atoms, bands at 1 k-point): 11 s (3×3×3 k-mesh) and 14 s (36 k-points) on 4 vCPUs (AMD EPYC).", "HSE06 single point with band energies (20 atoms, 3×3×3 k-mesh, bands at 2 k-points): 9 s on 16 vCPUs (AMD EPYC).", "HSE06 single point, 3 runs (4 k-points, cell with vacuum): from 3.2 min (40 atoms) to 51 min (80 atoms) on 16 vCPUs (AMD EPYC), summing to 61 min.", "Together these used 24 vCPU-hours.", "These runs were for 3 cuts of its faces together."]}}